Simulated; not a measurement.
{"formula": "Nb2Ru5SiB2", "space_group": "P4/mbm", "property": "electric field gradients and quadrupole couplings", "method": {"name": "r²SCAN", "program": "dft", "known_error": "In our tests on 74 crystals, 83 quadrupole couplings of various elements lay typically 10% from the measured ones, and within 25% four times in five, though small ones can be far off."}, "notes": ["The gradients are for atoms at rest. Vzz is the tensor's principal value of largest size. A coupling is the size of eQVzz/h, for the isotope's tabulated quadrupole moment Q (Stone, IAEA, INDC(NDS)-0833, 2021). A site's number counts its element's sites in the structure's order."], "caution": "Some of these results are doubtful; see the notes after them.", "values": {"sites": {"Nb": {"Vzz_1e21_V_per_m2": 6.45, "asymmetry": 0.35, "isotope": "93Nb", "quadrupole_coupling_size_MHz": 49.9, "highest_NQR_line_MHz": 8.24}, "Ru1": {"Vzz_1e21_V_per_m2": 4.44, "asymmetry": 0.26, "isotope": "101Ru", "quadrupole_coupling_size_MHz": 49.4, "highest_NQR_line_MHz": 14.6}, "Ru2": {"Vzz_1e21_V_per_m2": -2.82, "asymmetry": 0.15, "isotope": "101Ru", "quadrupole_coupling_size_MHz": 31.4, "highest_NQR_line_MHz": 9.36}, "Si": {"Vzz_1e21_V_per_m2": 2.49, "asymmetry": 0.0}, "B": {"Vzz_1e21_V_per_m2": -0.08, "asymmetry": 0.82, "Vzz_axis": "along c", "isotope": "11B", "quadrupole_coupling_size_MHz": 0.08, "highest_NQR_line_MHz": 0.044}}}, "structure": {"cell": {"a": 9.218, "c": 2.941}, "sites": [["Nb", "4g", 0.1768, 0.6768, 0], ["Ru", "2c", 0, 0.5, 0.5], ["Ru", "8j", 0.0671, 0.2113, 0.5], ["Si", "2a", 0, 0, 0], ["B", "4g", 0.3754, 0.8754, 0]], "relaxed_in": "r²SCAN", "starting_structure": "a calculated one from the Alexandria database"}, "ground_state": {"method": "r²SCAN", "program": "dft", "energy_above_hull_meV_per_atom": 0, "magnetic_order": "none"}, "notes_on_the_results": {"notes": ["By Löwdin's projections, B's p orbital along the axis of Vzz holds 0.84 electrons, and the two across it 0.89 each on average. These counts move charge from anions to cations, so they compare only between sites with like neighbours, and to about 0.03 electron. In our tests an imbalance of under 0.2 electron followed the gradient poorly.", "At Nb, Ru1, Ru2 and Si, a coarser mesh of k-points may change the gradient by up to a quarter, or by 0.04 × 10²¹ V/m² where it is small.", "Where the asymmetry is near 1, Vzz's sign and axis say little."]}, "run_times": {"this_property": ["r²SCAN single point with electric field gradients, 2 runs (20 atoms): 11 s (352 k-points) and 17 s (750 k-points) on 16 vCPUs (AMD EPYC).", "r²SCAN single point (20 atoms, 352 k-points): 18 s on 16 vCPUs (AMD EPYC).", "Together these used 12 vCPU-minutes."]}}